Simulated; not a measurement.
{"formula": "Na5Pr4Ge4O16F", "space_group": "I-4", "property": "piezoelectric response", "method": {"name": "r²SCAN, from the Berry phases and stresses of strained cells, the Born charges and the vibrations at Γ, at 0 K", "program": "our DFT code", "known_error": "In our tests of r²SCAN on three crystals like wurtzite, d₃₃ was 2 to 20% from the measured one, and a soft crystal's coefficients, or those whose electrons' and atoms' parts largely cancel, can be much further off; none of those tests used our PAW files with 4f in the core."}, "notes": ["The coefficients are the independent ones of one domain, in Voigt's notation, with x along a and y in the plane of a and b. e is for a held strain, and d for a free crystal. Both change sign in the inverted crystal.", "The remaining notes are on the crystal's structure and ground state.", "Pr is calculated as trivalent, with its 4f electrons held in the core, so their moment and levels are left out. Its PAW file is pslibrary's, regenerated with an added f projector that was set by agreement with VASP.", "Pr's filled 4f level can really lie above the anions' bands, and narrow the gap greatly.", "The gap in r²SCAN is usually too narrow, unless a real 4f level lies inside it."], "structure": {"cell": {"a": 12.128, "c": 5.711}, "sites": [["Na", "2a", 0, 0, 0], ["Na", "8g", 0.0868, 0.3953, 0.4741], ["Pr", "8g", 0.116, 0.8177, 0.4743], ["Ge", "8g", 0.1018, 0.248, 0.9895], ["O", "8g", 0.0351, 0.2195, 0.7236], ["O", "8g", 0.0458, 0.1723, 0.2205], ["O", "8g", 0.1061, 0.3902, 0.0445], ["O", "8g", 0.2039, 0.7618, 0.0748], ["F", "2b", 0, 0, 0.5]], "relaxed_in": "r²SCAN", "starting_structure": "a calculated one from the Materials Project"}, "values": {"largest_longitudinal_e_C_per_m2": null, "largest_longitudinal_d_pC_per_N": null, "largest_shear_d_pC_per_N": null, "size_of_hydrostatic_d_pC_per_N": null, "largest_longitudinal_g_mV_m_per_N": null, "largest_thickness_coupling_k2_percent": null, "largest_shear_thickness_coupling_k2_percent": null, "largest_clamped_film_e31f_C_per_m2": null, "largest_harvesting_figure_GPa": null, "e_C_per_m2": null, "d_pC_per_N": null}, "ground_state": {"method": "r²SCAN", "program": "our DFT code", "energy_above_hull_meV_per_atom": 3, "magnetic_order_without_4f_moments": "none"}, "notes_on_the_results": {"notes": ["The numbers that follow are only as calculated, and are too unsure to count as results. A small error in the forces would change the coefficients e by more than a quarter, mostly through the vibration at 47 cm⁻¹. That vibration's kinetic energy is 53% Na, 17% O, 11% Pr and 11% Ge.", "Piezoelectric stress coefficients, with x along a and y in the plane of a and b: e₁₄ = −0.04, e₁₅ = −0.04, e₃₁ = −0.05 and e₃₆ = −0.15 C/m². Strain coefficients, for a free crystal, as calculated but too unsure to count: d₁₄ = −1.0, d₁₅ = −1.0, d₃₁ = −0.8 and d₃₆ = −4.6 pC/N.", "Elastic constants, with the atoms free and no field: C₁₁ = 132, C₁₂ = 71.9, C₁₃ = 61.2, C₃₃ = 145, C₄₄ = 42.5, C₆₆ = 33.3 and C₁₆ = 0.6 GPa.", "The longitudinal e is largest in size along (x, y, z) = (0.70, 0.41, 0.58), at −0.11 C/m². Of that, −0.01 comes from the electrons with the atoms held, and −0.10 from the atoms' shifts, to which the vibration at 109 cm⁻¹ (71% Na and 19% O, by kinetic energy) gives −0.07.", "A plate's most nearly longitudinal thickness vibration has a coupling k² of up to 0.1%, with the plate's normal along (x, y, z) = (0.73, 0.42, 0.54). Along it, the static permittivity with the cell held is 12.6, and the stiffness against stretching is 141 GPa. A shear thickness vibration's k² is up to 0.3%, with the normal along (x, y, z) = (0.12, 0.76, 0.64). Its motion is along (x, y, z) = (0.97, −0.22, 0.07), with an e of 0.11 C/m² in size and a stiffness at zero field of 37.2 GPa. The static permittivity along that normal is 13.3.", "In a film that its substrate holds in the plane, the transverse coefficient e₃₁,f, which is the charge on its faces for a stretch in the plane, is up to 0.17 C/m² in size, with the film's normal along (x, y, z) = (0.47, 0.28, 0.84). With that normal, e₃₁,f is +0.17 C/m² for a stretch along (x, y, z) = (−0.59, 0.80, 0.07), against −0.05 for one across that. Of the +0.17, +0.03 comes from the electrons with the atoms held, and +0.14 from the atoms' shifts, to which the vibration at 109 cm⁻¹ (71% Na and 19% O, by kinetic energy) gives +0.19. The harvesting figure e₃₁,f²/ε is up to 0.24 GPa, with the normal along (x, y, z) = (0.54, 0.32, 0.77), where the film's relative permittivity is 14.3.", "The strain coefficients d are too unsure to count one by one, since together they would change by more than a quarter with C₁₁, C₂₂, … C₆₆ each 1 GPa stiffer and the vibrations stiffer by their likely error. Most of that change comes from the vibrations, the lowest of which is at 47 cm⁻¹. The largest longitudinal d is less sensitive, and is 1.4 pC/N in size, with the field along (x, y, z) = (0.70, 0.42, 0.58). A plate's largest voltage coefficient g is less sensitive, and is 12.7 mV m/N in size, with the field along (x, y, z) = (0.73, 0.44, 0.53). The largest shear coefficient is less sensitive, and is 4.9 pC/N in size, with the field along c. The crystal isn't polar, so an equal pressure on all sides gives no polarisation."]}, "run_times": {"this_property": ["Our DFT code, r²SCAN DFPT Γ-point phonons, permittivity and Born charges with their ground state (30 atoms, 24 k-points, 24-point k-mesh for the field's response in a reduced basis): 18 min on 16 vCPUs (AMD EPYC).", "Our DFT code, r²SCAN single point with Berry-phase polarisation, 5 runs (30 atoms, 5×5×5 k-mesh): 19 to 46 s each on 16 vCPUs, summing to 2.5 min.", "Together these used 5.4 vCPU-hours."]}}